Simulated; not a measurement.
{"formula": "SrCrOsO6", "space_group": "P312", "property": "relaxed structure and formation energy", "method": {"name": "r²SCAN", "program": "dft", "known_error": "On oxides and halides in our tests, it missed measured formation enthalpies by 0.07 eV per atom and volumes by 1% on average. Its competing phases and elements may have used any of our builds. Put on one zero, their energies agreed within 0.13 meV per atom in nine of ten, but about one magnetic run in fifty ended in another state."}, "notes": ["A learned potential took the relaxation's first steps, and DFT finished it. No distortion of lower symmetry was looked for, except any that an order of spins or orbitals brings, so the crystal may be unstable against one.", "The values with spin–orbit coupling rest on a further run, with no atom moved and the spins started along c. All the others leave it out.", "The hull is built from a list of measured and predicted phases of these elements, in the same method. Most of those were relaxed by a learned potential and then loosely by DFT, which in a few left the potential's cell as it was.", "In our tests the cohesive energies of 22 transition metals missed by 0.4 eV per atom on average, and a compound carries its elements' errors in proportion.", "Our list of phases has no other structure of this formula, so none was compared.", "Its gap is called direct or indirect in the zone of the magnetic cell, which is twice as large as the crystal's primitive cell and folds its bands.", "Its two gaps alone don't show whether spin–orbit coupling has inverted the bands.", "With spin–orbit coupling a gap in r²SCAN is usually too narrow, unless the bands are inverted, so it needn't be nearer the real one than the gap without.", "The magnetic orders were compared without spin–orbit coupling, which is strong on Os, and can change which is lowest.", "r²SCAN can choose the wrong magnetic order, or give one to a crystal that really has none."], "caution": "Some of these results are doubtful; see the notes after them.", "values": {"formation_energy_eV_per_atom": -2.007, "energy_above_hull_meV_per_atom": 66, "cohesive_energy_eV_per_atom": 5.39, "band_gap_eV": 0.21, "gap_is_direct": false, "least_direct_gap_eV": 0.35, "density_g_per_cm3": 5.87, "volume_Å3_per_atom": 13.38, "magnetic_order": "antiferromagnetic", "kind_of_order_is_decided_in_this_method": true, "net_moment_μB_per_formula_unit": 0.0, "formation_energy_with_spin_orbit_eV_per_atom": -2.01, "band_gap_with_spin_orbit_eV": 0.09, "dimensions_of_bonding": 3, "is_polar": false, "nearest_neighbours_Å": {"Os–O": 1.9, "Cr–O": 1.92, "Sr–O": 2.54}, "neighbours": {"Sr": "6 O at 2.54 Å [SrO₆ octahedron, angles 85 to 95°]", "Cr": "6 O at 1.92 Å [CrO₆ octahedron, angles 78 to 99°]", "Os": "6 O at 1.90 Å [OsO₆ octahedron, angles 79 to 99°]", "O": "1 Os at 1.90 Å, 1 Cr at 1.92 Å (Os–O–Cr 101°) and 1 Sr at 2.54 Å"}, "shortest_distances_of_other_pairs_Å": {"Cr–Os": 2.96, "Sr–Cr": 3.97, "Sr–Os": 3.97}, "lowest_mixture_of_other_formulas": [{"formula": "SrCrO4", "space_group": "P2_1/c", "share_of_atoms": 0.444, "formation_energy_eV_per_atom": -2.553, "structure_is_from": "the Materials Project"}, {"formula": "SrOs2O6", "space_group": "P-1", "share_of_atoms": 0.333, "formation_energy_eV_per_atom": -1.689, "structure_is_by_analogy": true}, {"formula": "CrOsO4", "space_group": "P-42_1m", "share_of_atoms": 0.222, "formation_energy_eV_per_atom": -1.691, "structure_is_from": "our own calculations"}], "energy_above_that_mixture_meV_per_atom": 66}, "structure": {"cell": {"a": 5.126, "c": 5.294}, "sites": [["Sr", "1a", 0, 0, 0], ["Cr", "1d", "1/3", "2/3", 0.5], ["Os", "1f", "2/3", "1/3", 0.5], ["O", "6l", 0.3899, 0.0038, 0.701]], "relaxed_in": "r²SCAN", "before_relaxation": {"source": "a calculated one from the Open Quantum Materials Database", "space_group": "P312", "cell": {"a": 5.167, "c": 5.202}, "sites": [["Sr", "1a", 0, 0, 0], ["Cr", "1d", "1/3", "2/3", 0.5], ["Os", "1f", "2/3", "1/3", 0.5], ["O", "6l", 0.3875, 0.0101, 0.7071]]}}, "notes_on_the_results": {"notes": ["Through its 6 O, Sr shares corners with 6 Cr and 6 Os. Through its 6 O, Cr shares edges with 3 Os, and corners with 6 Sr. Through its 6 O, Os shares edges with 3 Cr, and corners with 6 Sr.", "The formation energy is relative to fcc Sr (ferromagnetic in r²SCAN, unlike the real metal; the moments lower that metal by about 8 meV per Sr atom), antiferromagnetic bcc Cr, hcp Os and O₂ molecules.", "Without a U, the gap in r²SCAN of a compound with moments on an open d shell can be several times too narrow."]}, "run_times": {"relaxation_and_ground_state": ["The learned potential PET-OMat, first guess at the structure, which DFT may not use (9 atoms): 8 s on 4 vCPUs (AMD EPYC).", "r²SCAN single point, 13 runs: from 11 s (9 atoms, 81 k-points, spin-polarised) to 34 s (9 atoms, 8×8×8 k-mesh, spin-polarised) on 4 vCPUs (Intel Xeon), summing to 4.9 min.", "r²SCAN single point, 7 runs (18 atoms, spin-polarised): from 6 s (96 k-points, light settings) to 29 s (256 k-points) on 16 vCPUs, summing to 1.9 min.", "r²SCAN relaxation, 5 runs: from 9 s (9 atoms, 7×7×7 k-mesh, 2 steps) to 37 s (18 atoms, 90 k-points, spin-polarised, 7 steps) on 16 vCPUs, summing to 91 s.", "r²SCAN relaxation (9 atoms, 6×6×6 k-mesh, 7 steps): 30 s on 4 vCPUs (Intel Xeon).", "r²SCAN single point with band energies, 3 runs (18 atoms, 256 k-points, spin-polarised): from 20 s (bands at 22 k-points) to 46 s (bands at 88 k-points) on 16 vCPUs (Intel Xeon), summing to 93 s.", "r²SCAN single point with band energies (18 atoms, 75 k-points, bands at 11 k-points, spin-polarised): 22 s on 4 vCPUs (Intel Xeon).", "r²SCAN+SOC single point with band energies, 2 runs (18 atoms, 75 k-points): 10 s (with a search for the band edges over many further k-points) and 20 s (bands at 11 k-points) on 16 vCPUs.", "Together these used 1.8 vCPU-hours."]}}